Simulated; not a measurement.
{"formula": "Zr2Pt2GaBi", "space_group": "I-42d", "property": "point defect", "of": {"defect": "Sn on Bi's site"}, "method": {"name": "HSE06 supercell at one k-point, with the atoms held where r²SCAN left them after a search in PBEsol, and corrected for its size", "program": "VASP 6.6.1, with our DFT code for the band gap and the permittivities, and pydefect 0.10.1 for the correction"}, "notes": ["Charges from +1 to −1 were calculated, in a supercell of 60 atoms whose images lie 11.9 Å apart. There, at one mean-value k-point, away from Γ, VASP relaxed eight defect structures with PBEsol, and then, with r²SCAN, the best at each charge that the defect held. A relaxation stops, often at its first step in the second functional, once it is predicted to gain under 4 meV more in the first or 8 meV in the second, and that gain is counted. One that runs out of steps may have up to 50 meV left. The size correction (after Kumagai and Oba) uses a static permittivity of 22.", "This method can miss carriers that trap themselves on low-spin Co in its oxides, so it may miss one on Pt here, and a shallow level may in truth be deep.", "Only the nearest neighbours are listed, so longer bonds may be left out.", "A shallow level's depth isn't the hybrid's own, since the model takes its mass and permittivity from the study in r²SCAN.", "The remaining notes are on the crystal's structure and ground state.", "In an intermetallic compound, boride, carbide or silicide of a transition metal, the gap in r²SCAN can be too wide as well as too narrow.", "With spin–orbit coupling a gap in r²SCAN is usually too narrow, so it needn't be nearer the real one than the gap without."], "caution": "Some of these results are doubtful; see the notes after them.", "values": {"host_band_gap_eV": 1.25, "stable_charges": [0, -1], "transition_levels": [{"charges": "0/-1", "above_valence_band_eV": 0.04, "below_conduction_band_eV": 1.21, "kind": "shallow acceptor"}]}, "structure": {"cell": {"a": 6.359, "c": 12.672}, "sites": [["Zr", "8c", 0, 0, 0.2442], ["Pt", "8d", 0.2343, 0.25, 0.125], ["Ga", "4a", 0, 0, 0], ["Bi", "4b", 0, 0, 0.5]], "relaxed_in": "r²SCAN", "starting_structure": "a calculated one from the Open Quantum Materials Database"}, "ground_state": {"method": "r²SCAN", "program": "our DFT code", "energy_above_hull_meV_per_atom": 0, "magnetic_order": "none"}, "notes_on_the_results": {"notes": ["VASP then ran HSE06 on two of the defect's structures and on the perfect cell, with the atoms held. Those are the states that were stable in r²SCAN or might become so, and the hybrid hasn't tested any other charge. The valence-band top is the perfect cell's highest level, moved by r²SCAN's step from its k-point to the true top, and the gap of 1.2 eV is HSE06's by our DFT code. These values leave out spin–orbit coupling, which narrows the ground state's gap by 0.14 eV.", "As the Fermi level rises through the gap, the defect's charge goes from 0 to −1. (0/−1) is shallow: no deeper state of its hole was found, and a hydrogen-like model with a calculated band mass of 1.3 free-electron masses binds it by roughly 0.037 eV. No positive state was found to be stable in the gap.", "Counting from the valence-band top, the study from r²SCAN's energies, in the same gap, has (0/−1) shallow, about 0.037 eV from the valence-band top by a hydrogen-like model.", "At a charge of −1, it has 4 Pt at 2.76 Å and 6 Zr at 3.14 to 3.21 Å, where Bi had 4 Pt at 2.81 Å and 6 Zr at 3.18 to 3.24 Å.", "In HSE06 some of the charge is in a band at a charge of 0, so that state is left out.", "These further numbers aren't settled. A state at a charge of 0 isn't counted, since some of the charge is in a band. If it is counted, then by HSE06's own states, at 0 and −1, (0/−1) lies 0.05 eV above the valence-band top. The energy of so spread a hole depends on the cell. At its one k-point, the perfect crystal's highest filled level lies 0.15 eV below the valence-band top, and the hole gains up to 0.10 eV by exchange with itself."], "on_the_method": {"known_error": "Only two deep acceptors' levels were checked, which were 0.06 and 0.13 eV deeper than measured."}}, "run_times": {"this_property": ["Our DFT code, r²SCAN single point (12 atoms, 32 k-points): 12 s on 4 vCPUs (AMD EPYC).", "Our DFT code, HSE06 single point with band energies (12 atoms, 75 k-points, bands at 1 k-point): 83 s on 16 vCPUs (AMD EPYC).", "Our DFT code, r²SCAN single point with band energies (12 atoms, 75 k-points, bands at 4 k-points): 15 s on 4 vCPUs (AMD EPYC).", "Our DFT code, r²SCAN DFPT Γ-point phonons, permittivity and Born charges with their ground state (12 atoms, 5×5×5 k-mesh, further k-points of its own for the field's response): 84 s on 16 vCPUs (AMD EPYC).", "pydefect, finite-size charge corrections, 8 runs: 2 to 3 s each on 4 vCPUs (AMD EPYC), summing to 17 s.", "Its runs, timed or not, include those on the perfect crystal, and the semilocal search for the defect's structures."]}}